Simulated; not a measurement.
{"step": "CH3C(CH)OH* + O* → CH3C(C)OH* + OH*", "face": "Ru(0001)", "about": "Part of a network of reactions for the thermal atomic layer deposition of Ru on itself. The slab was cut from the crystal at rev-vdW-DF2's lattice (a = 2.711, c = 4.276 Å), and is 6.4 Å thick, with its lowest 50% of atoms held. In rev-vdW-DF2's tests of this slab with Cl, CO and an adatom, a finer k-mesh than the energies' moved an energy of adsorption by up to 0.01 eV (0.5%), a wider cell (where the site was the same) by 0.01 eV (0.6%), and more held layers by 0.07 eV (3.3%), where the percentages are of those energies' mean size.", "method": "Plane-wave PAW DFT in our DFT code. rev-vdW-DF2 made the structures and vibrations, from starts that learned potentials proposed, and r²SCAN+rVV10, optB88-vdW and RPBE are single points on those structures. optB88-vdW is close kin to rev-vdW-DF2, so their agreement shows little, and RPBE has no dispersion, so it binds large fragments too weakly. A star marks what is adsorbed. Each fragment is alone in its cell on a clean face, where a film that grows is crowded and rough. Energies are electronic, with no zero-point energy unless they say so. The slab is Ru64, with its lowest 32 atoms held, in a cell of 1.02 nm² by 25 Å, with a dipole correction. Its k-mesh is 2×2 shifted for structures and 3×3 shifted for energies, which are extrapolated from a Gaussian smearing of 0.2 eV. Each energy had a search for lower electronic states. rev-vdW-DF2's also tested for a magnet, and the other methods have spin only where it found one. Wavenumbers are with the slab held still, so by the reduced mass the stretch of a bond to one of its atoms is too low, by up to about half where that atom is much the lighter. Reactants and products are each at their lowest found, and apart, from runs that aren't among those timed here. Atoms count as bonded within 1.22 times the sum of their covalent radii plus 0.1 Å, and hollows of different stacking aren't told apart.", "search": "The learned potential PET-MAD began 18 scans and 40 guesses with the bonds half made, and refined the lowest, which it also tried at 24 other places. Another learned potential climbed from 32 copies of the lowest tops. DFT tried 3 of the lowest paths, and a lower one may exist. Moves between sites and conformers are taken to be faster than the step. One calculator jumped between all these structures, which is the likely cause of any warning on its trajectory's energy.", "known_errors": ["Against 15 barriers of small molecules on Ru, Rh, Ir and NiAl, derived from measurements (three are those of functionals that match molecular beams, one of them RPBE), the mean absolute error was 0.41 eV (46% of the mean size) in rev-vdW-DF2, 0.50 (55%) in r²SCAN+rVV10, 0.35 (39%) in optB88-vdW and 0.16 (18%) in RPBE. On average rev-vdW-DF2 put the 7 from the gas 0.56 eV (77%) too low, the 5 splittings on the surface 0.29 eV (31%) too low and the 3 recombinations 0.28 eV (22%) too high. In rev-vdW-DF2, 29 differences between them of over 0.2 eV (0.87 on average) were 58% off, and 86% had the right sign. So rev-vdW-DF2 missed our pass mark (0.2 eV and 25%, with differences under 50% off and 85% right in sign). RPBE met it. Trends between faces are barely tested. No measured case had a halogen, a precursor or a large ligand, or was on Mo or a silicide.", "A random 162 steps were searched again on PET-MAD alone, about three times as hard and from another seed. In rev-vdW-DF2 its top was over 0.1 eV lower (about 14% of a typical barrier) in 24, and that much higher in 11. Only 10 of the lower ones were converged saddles that lead to the products, and those were at most 0.5 eV lower.", "As a test of the program alone, VASP made r²SCAN+rVV10 single points on the same structures for 1099 steps of smaller fragments without spin. Its barriers differed from our DFT code's by a mean 0.004 eV (0.6% of their mean size), and by at most 0.03."], "outcome": "The top is a saddle that was converged on DFT's forces, with a negative curvature along its mode. DFT relaxations from its two sides gave the structures before and after it. Those could stop at 0.05 eV/Å, so either may be a shelf and no true minimum.", "top_above_the_reactants_eV": {"rev-vdW-DF2": 1.33, "r²SCAN+rVV10": 1.49, "optB88-vdW": 1.35, "RPBE": 1.13, "range": "0.36 eV, 27% of their mean size (0.16 eV without RPBE)"}, "reaction_energy_eV": {"rev-vdW-DF2": 0.27, "r²SCAN+rVV10": 0.37, "optB88-vdW": 0.25, "RPBE": 0.03, "range": "0.34 eV, 148% of their mean size (0.12 eV without RPBE)", "signs": "too near zero to tell"}, "rates": {"about": "By transition-state theory, at kT/h over the highest in free energy of the top and the two sides, with no tunnelling, diffusion or count of equivalent paths. Where two fragments meet, a constant is per site, and is to be multiplied by both coverages. The adsorbate's atoms vibrate harmonically on a rigid slab, with imaginary modes and those under 50 cm⁻¹ raised to that, which understates the entropy of what is loosely bound.", "°C": [200, 300, 400], "forward": {"rev-vdW-DF2_zero_point_change_to_the_top_eV": -0.13, "rev-vdW-DF2_prefactor_over_the_top_at_300_°C_per_s": "6.4e+13", "log10_rate_constant_per_s": {"rev-vdW-DF2": [1.0, 3.3, 4.9], "r²SCAN+rVV10": [-0.8, 1.8, 3.7], "optB88-vdW": [0.7, 3.0, 4.7], "RPBE": [3.1, 5.0, 6.4], "range": [3.9, 3.2, 2.7], "range_without_RPBE": [1.8, 1.5, 1.2]}}, "backward": {"rev-vdW-DF2_zero_point_change_to_the_top_eV": -0.14, "rev-vdW-DF2_prefactor_over_the_top_at_300_°C_per_s": "3.2e+12", "log10_rate_constant_per_s": {"rev-vdW-DF2": [2.7, 4.4, 5.7], "r²SCAN+rVV10": [2.0, 3.9, 5.1], "optB88-vdW": [2.2, 4.0, 5.3], "RPBE": [2.3, 4.1, 5.3], "range": [0.7, 0.5, 0.6], "range_without_RPBE": [0.7, 0.5, 0.6]}}}, "in_rev-vdW-DF2": {"apart": {"CH3C(CH)OH*": "C to 3 Ru; C to 1 Ru; O to 1 Ru", "O*": "O to 3 Ru", "CH3C(C)OH*": "C to 3 Ru", "OH*": "O to 3 Ru"}, "along_the_path": {"before": {"eV_against_the_top_on_the_structures_mesh": -1.14, "parting_C1–H2_Å": 1.11, "forming_H2–O10_Å": 2.43, "bonded": "C to 3 Ru; C to 1 Ru; O to 1 Ru; O to 3 Ru"}, "top": {"eV_against_the_top_on_the_structures_mesh": 0.0, "parting_C1–H2_Å": 1.47, "forming_H2–O10_Å": 1.31, "bonded": "C to 3 Ru; H to 1 Ru; O to 3 Ru"}, "after": {"eV_against_the_top_on_the_structures_mesh": -1.0, "parting_C1–H2_Å": 4.32, "forming_H2–O10_Å": 0.97, "bonded": "C to 3 Ru; O to 3 Ru"}}, "at_the_top": {"bonds_to_the_slab_Å": {"C1–Ru(s)": [2.05, 2.11, 2.17], "H2–Ru(s)": [1.89], "O10–Ru(s)": [2.04, 2.11, 2.18]}, "own_bonds_Å": {"C1–C3": 1.41, "C3–C4": 1.49, "C3–O8": 1.34}, "bader_charge_e": -0.94, "bader_charges_e": {"C1": -0.58, "C3": 0.56, "C4": 0.04, "O8": -1.07, "O10": -0.92}, "work_function_eV": {"clean": 5.3, "with_it": 4.82}, "d_band_centre_of_the_bonded_atoms_when_clean_eV": -1.46, "largest_move_of_a_slab_atom_Å": 0.11, "wavenumbers_cm-1": "1491i 57 71 119 175 219 262 293 313 365 439 463 511 616 646 764 885 990 996 1180 1286 1349 1388 1399 1409 1459 2933 3001 3037 3269", "structure_Å": "C1 0.00 0.00 1.43; H2 -0.61 1.30 1.75; C3 0.66 -0.49 2.57; C4 1.61 0.28 3.42; H5 2.52 -0.31 3.61; H6 1.88 1.23 2.95; H7 1.14 0.48 4.40; O8 0.31 -1.67 3.11; H9 -0.35 -2.09 2.50; O10 -1.36 2.32 1.41; Ru(s) -1.29 -0.84 0.07; Ru(s) 1.48 -0.78 0.04; Ru(s) 0.17 1.58 0.05; Ru(s) -2.67 1.54 0.05; Ru(s) -1.24 3.95 0.07"}}, "run_times": ["a search for a fragment's poses with the learned potential PET-MAD (73 atoms): 157 s on 16 vCPUs (AMD EPYC).", "a search for a step's saddles with the learned potential PET-MAD (74 atoms): 2,040 s on 16 vCPUs (AMD EPYC).", "rev-vdW-DF2 search for a saddle and its ends in our DFT code, with the learned potential PET-MAD choosing the steps, 2 runs (74 atoms): 565 to 763 s each on 16 vCPUs (AMD EPYC).", "rev-vdW-DF2 relaxation of a slab in our DFT code (64 atoms): 29 s on 16 vCPUs (AMD EPYC).", "rev-vdW-DF2 single point on a slab in our DFT code, with a search for lower electronic states, 3 runs (64 to 74 atoms): 18 to 319 s each on 16 vCPUs (AMD EPYC).", "r²SCAN+rVV10 single point on a slab in our DFT code, with a search for lower electronic states, 2 runs (64 to 74 atoms): 115 to 261 s each on 16 vCPUs (AMD EPYC).", "optB88-vdW single point on a slab in our DFT code, with a search for lower electronic states, 2 runs (64 to 74 atoms): 35 to 70 s each on 16 vCPUs (AMD EPYC).", "RPBE single point on a slab in our DFT code, with a search for lower electronic states, 2 runs (64 to 74 atoms): 31 to 71 s each on 16 vCPUs (AMD EPYC).", "searches for saddles and their ends with a learned potential, and not DFT (74 atoms): 5 s on one shared H100.", "rev-vdW-DF2 force constants of an adsorbate by finite differences in our DFT code, 2 runs (74 atoms): 524 to 752 s each on 16 vCPUs (AMD EPYC)."]}